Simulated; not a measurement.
{"formula": "BaGe2O5", "space_group": "Cmce", "property": "thermal expansion", "method": {"name": "the quasi-harmonic approximation to first order (Grüneisen's relation), by finite displacements in r²SCAN", "program": "The DFT code for the forces and stresses, with our own scripts for the phonons and their sums", "known_error": "In our test of r²SCAN on 31 insulators without moments, mostly simple and all bonded in three dimensions, the mean coefficient near 300 K was typically 9% from the measured one, and nine in ten were within 20%, while the seven whose axes were compared, all uniaxial, were typically 1 × 10⁻⁶/K off along an axis and 4 at worst, which a crystal that expands more may exceed."}, "notes": ["The phonons are frozen waves at 3 special wavevectors, in supercells of up to 64 atoms, with the crystal pulled and pushed by up to 0.8%.", "The modes and the stiffness are kept as at 0 K, so above 300 K a real crystal's coefficient usually rises further than these do.", "The full quasi-harmonic approximation, which lets the crystal soften as it swells, tends to overshoot in insulators. Here the full approximation takes each frequency as a straight line in the strain. In our test on seven cubic crystals, a fifth to a third of its rise over the first-order value came from that simplification.", "The listed modes are at the volume of 0 K, and their Grüneisen parameters are for pressure from all sides. A single mode's is less sure than a group's, above all at a low frequency.", "Left out are defects, melting and other changes of phase, and any anharmonicity beyond the modes' shift with strain.", "A mean coefficient is over the directions, and at one temperature unless a range is named. The bulk moduli are Reuss's bound. Those at 0 and 300 K are the static lattice's at those temperatures' volumes, so they have only the softening that comes from swelling. The modes are grouped by frequency, and their Grüneisen parameters are weighted by heat capacity. Those, the thermal pressures and any compliances are at the volume of 0 K with zero-point motion, and the mean coefficient is the thermal pressure over three times the modulus there.", "Wavevectors q are in the reciprocal axes of the conventional cell. After ≡ comes the shortest equivalent one.", "The remaining notes are on the crystal's structure and ground state.", "The measured crystal that matches it was made under high pressure, and may be only metastable at normal pressure.", "The gap in r²SCAN is typically 20 to 30% too narrow, by our tests."], "caution": "Some of these results are doubtful; see the notes after them.", "structure": {"cell": {"a": 5.546, "b": 9.874, "c": 14.359}, "sites": [["Ba", "8f", 0, 0.1629, 0.0806], ["Ge", "8f", 0, -0.0041, 0.359], ["Ge", "8f", 0, 0.1721, 0.8176], ["O", "8e", 0.25, 0.2536, 0.25], ["O", "8f", 0, -0.0055, 0.2386], ["O", "8f", 0, 0.1676, 0.3989], ["O", "16g", 0.2437, 0.0903, 0.9063]], "relaxed_in": "r²SCAN", "starting_structure": "a measured one from the Crystallography Open Database"}, "values": {"mean_linear_expansion_at_300_K_1e-6_per_K": 10.5, "expansion_by_axis_at_300_K_1e-6_per_K": {"a": 7.2, "b": 6.1, "c": 18.1}, "thermal_pressure_by_axis_at_300_K_MPa_per_K": {"a": 3.5, "b": 3.0, "c": 3.1}, "compliances_at_0_K_per_TPa": {"S11": 3.74, "S22": 4.39, "S33": 7.79, "S12": -1.05, "S13": -0.91, "S23": -1.05}, "mean_linear_expansion_by_temperature_1e-6_per_K": {"100 K": 6.1, "200 K": 9.0, "300 K": 10.5, "400 K": 11.2, "500 K": 11.6, "700 K": 12.0, "1000 K": null, "1300 K": null}, "mean_linear_expansion_from_300_to_1000_K_1e-6_per_K": null, "fully_quasi_harmonic_expansion_at_300_K_1e-6_per_K": 11.4, "mean_gruneisen_parameter_at_300_K": 1.26, "mean_frequency_by_third_of_the_modes_cm-1": {"lowest": 145, "middle": 342, "highest": 636}, "gruneisen_parameter_by_third_of_the_modes": {"lowest": 1.9, "middle": 0.8, "highest": 0.7}, "part_of_mean_expansion_by_third_of_the_modes_1e-6_per_K": {"lowest": 6.8, "middle": 2.4, "highest": 1.2}, "thermal_pressure_at_300_K_MPa_per_K": 3.2, "zero_point_swelling_percent_of_volume": 0.73, "volume_at_300_K_Å3_per_atom": 12.45, "density_at_300_K_g_per_cm3": 6.04, "static_bulk_modulus_GPa": 105, "bulk_modulus_at_0_K_GPa": 101, "bulk_modulus_at_300_K_GPa": 96, "heat_capacity_at_constant_pressure_at_300_K_J_per_K_mol_atoms": 18.9, "specific_heat_at_300_K_J_per_g_K": 0.417, "calculated_wavevectors": [{"at": "q = (0, 0, 1/2)", "percent_of_zone": 25.0, "modes_as_cm-1_and_gruneisen_parameter": [[28, 3.1], [28, 3.1], [29, 3.0], [29, 3.0], [53, 5.0], [53, 5.0], [84, 1.4], [84, 1.4], [88, 1.4], [88, 1.4], [93, 3.3], [93, 3.3], [126, 2.3], [126, 2.3], [130, 2.5], [130, 2.5], [143, 1.8], [143, 1.8], [153, 1.4], [153, 1.4], [163, 1.7], [163, 1.7], [179, 1.23], [179, 1.23], [185, 0.57], [185, 0.57], [211, 0.77], [211, 0.77], [226, 1.08], [226, 1.08], [230, 1.42], [230, 1.42], [239, 0.72], [239, 0.72], [246, 0.59], [246, 0.59], [247, 1.29], [247, 1.29], [285, 0.73], [285, 0.73], [287, 1.09], [287, 1.09], [296, 0.89], [296, 0.89], [308, 1.05], [308, 1.05], [320, 0.68], [320, 0.68], [336, 1.07], [336, 1.07], [357, 0.72], [357, 0.72], [373, 0.7], [373, 0.7], [383, 0.83], [383, 0.83], [396, 0.95], [396, 0.95], [408, 0.96], [408, 0.96], [418, 0.69], [418, 0.69], [430, 0.49], [430, 0.49], [480, 0.42], [480, 0.42], [501, 0.51], [501, 0.51], [527, 0.71], [527, 0.71], [532, 0.72], [532, 0.72], [554, 0.6], [554, 0.6], [592, 0.53], [592, 0.53], [596, 0.86], [596, 0.86], [603, 0.86], [603, 0.86], [613, 0.88], [613, 0.88], [619, 0.81], [619, 0.81], [635, 0.76], [635, 0.76], [705, 0.77], [705, 0.77], [722, 0.77], [722, 0.77], [755, 0.65], [755, 0.65], [806, 0.47], [806, 0.47], [887, 0.45], [887, 0.45]]}, {"at": "q = (1, 0, 1/2) ≡ (0, 1, 1/2)", "percent_of_zone": 25.0, "modes_as_cm-1_and_gruneisen_parameter": [[71, 4.4], [71, 4.4], [78, 5.1], [78, 5.1], [89, 2.0], [89, 2.0], [92, 2.5], [92, 2.5], [105, 1.8], [105, 1.8], [119, 1.2], [119, 1.2], [124, 1.7], [124, 1.7], [133, 2.2], [133, 2.2], [156, 2.4], [156, 2.4], [170, 1.5], [170, 1.5], [177, 0.77], [177, 0.77], [180, 0.76], [180, 0.76], [191, 1.23], [191, 1.23], [207, 1.66], [207, 1.66], [209, 0.63], [209, 0.63], [234, 0.75], [234, 0.75], [238, 0.47], [238, 0.47], [263, 1.24], [263, 1.24], [272, 0.56], [272, 0.56], [284, 0.52], [284, 0.52], [295, 1.31], [295, 1.31], [295, 1.26], [295, 1.26], [331, 0.86], [331, 0.86], [337, 0.9], [337, 0.9], [347, 0.69], [347, 0.69], [361, 0.73], [361, 0.73], [386, 0.86], [386, 0.86], [395, 1.0], [395, 1.0], [399, 1.1], [399, 1.1], [419, 0.53], [419, 0.53], [442, 0.56], [442, 0.56], [456, 0.47], [456, 0.47], [459, 0.98], [459, 0.98], [487, 0.49], [487, 0.49], [493, 0.68], [493, 0.68], [537, 0.47], [537, 0.47], [557, 0.51], [557, 0.51], [597, 0.87], [597, 0.87], [604, 0.85], [604, 0.85], [610, 0.46], [610, 0.46], [636, 0.76], [636, 0.76], [663, 0.81], [663, 0.81], [690, 0.77], [690, 0.77], [691, 0.77], [691, 0.77], [726, 0.74], [726, 0.74], [771, 0.64], [771, 0.64], [815, 0.46], [815, 0.46], [837, 0.45], [837, 0.45]]}, {"at": "q = (1/2, 1/2, 1/2)", "percent_of_zone": 50.0, "modes_as_cm-1_and_gruneisen_parameter": [[68, 4.7], [68, 4.7], [78, 5.1], [78, 5.1], [94, 2.4], [94, 2.4], [104, 1.8], [104, 1.8], [113, 1.8], [113, 1.8], [114, 1.8], [114, 1.8], [133, 1.8], [133, 1.8], [141, 1.8], [141, 1.8], [149, 1.1], [149, 1.1], [149, 1.2], [149, 1.2], [194, 1.38], [194, 1.38], [195, 1.47], [195, 1.47], [216, 0.94], [216, 0.94], [217, 0.93], [217, 0.93], [223, 0.88], [223, 0.88], [225, 0.92], [225, 0.92], [244, 0.76], [244, 0.76], [245, 0.78], [245, 0.78], [285, 0.86], [285, 0.86], [290, 0.9], [290, 0.9], [316, 1.01], [316, 1.01], [317, 0.82], [317, 0.82], [323, 0.72], [323, 0.72], [328, 0.86], [328, 0.86], [359, 0.79], [359, 0.79], [361, 0.71], [361, 0.71], [381, 0.87], [381, 0.87], [395, 1.01], [395, 1.01], [401, 0.83], [401, 0.83], [409, 0.81], [409, 0.81], [433, 0.83], [433, 0.83], [441, 0.64], [441, 0.64], [469, 0.64], [469, 0.64], [479, 0.57], [479, 0.57], [506, 0.48], [506, 0.48], [517, 0.61], [517, 0.61], [570, 0.51], [570, 0.51], [573, 0.52], [573, 0.52], [610, 0.87], [610, 0.87], [611, 0.87], [611, 0.87], [662, 0.77], [662, 0.77], [662, 0.73], [662, 0.73], [688, 0.74], [688, 0.74], [688, 0.78], [688, 0.78], [746, 0.66], [746, 0.66], [751, 0.66], [751, 0.66], [826, 0.46], [826, 0.46], [827, 0.47], [827, 0.47]]}]}, "ground_state": {"method": "r²SCAN", "program": "dft", "energy_above_hull_meV_per_atom": 29, "magnetic_order": "none"}, "notes_on_the_results": {"notes": ["As a check, a set that samples the zone more coarsely (one special wavevector, in a supercell of 64 atoms) gives a mean coefficient of 10.2 × 10⁻⁶/K and a mean Grüneisen parameter of 1.24, both at 300 K. Along an axis the two sets' coefficients differ by up to 1.4 × 10⁻⁶/K. Both sets were chosen by the learned potentials PET-OMAD and PET-MAD, which give 11.6 and 9.8 × 10⁻⁶/K for the mean coefficient at 300 K, on structures that the potentials relaxed and DFT didn't.", "By 1000 K its length along an axis has changed by over 1.7%, beyond which this first-order theory isn't trusted. At face value, and if the crystal stays solid, its mean coefficients in 10⁻⁶/K are 12.3 at 1000 K, 12.4 at 1300 K and an average of 11.8 from 300 to 1000 K, none of which is counted as a result.", "In the coarser set of wavevectors, the Grüneisen parameters of the groups of modes differ by up to 0.04, and their mean frequencies by up to 4%.", "No mode at these wavevectors has a negative Grüneisen parameter.", "In DFT the crystal has no imaginary mode at the wavevectors that were calculated for these numbers, near the volume that zero-point motion gives it. It is stable throughout the zone in the learned potentials PET-OMAD, PET-MAD and PET-OMat, on structures that the potentials relaxed and DFT didn't.", "A separate calculation of its harmonic spectrum, by frozen waves, found no imaginary mode at its own wavevectors."]}, "run_times": {"this_property": ["The learned potential PET-OMAD, relaxation, and quasi-harmonic phonons in supercells (32-atom unit cell): 2.4 min on 16 vCPUs (Intel Xeon).", "The learned potential PET-MAD, relaxation, and quasi-harmonic phonons in supercells (32-atom unit cell): 3.4 min on 16 vCPUs (Intel Xeon).", "The learned potential PET-OMat, relaxation, and quasi-harmonic phonons in supercells (32-atom unit cell): 4.0 min on 16 vCPUs (AMD EPYC).", "r²SCAN single point, 368 runs: from 5 s (32 atoms, 72 k-points) to 2.1 min (64 atoms, 30 k-points) on 16 vCPUs, summing to 3.5 h.", "Together these used 59 vCPU-hours."]}}